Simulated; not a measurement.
{"formula": "CsYMgS3", "space_group": "Cmcm", "property": "electric field gradients and quadrupole couplings", "method": {"name": "r²SCAN+rVV10", "program": "dft", "known_error": "In our tests on 74 crystals, 83 quadrupole couplings of various elements lay typically 10% from the measured ones, and within 25% four times in five, though small ones can be far off."}, "notes": ["The gradients are for atoms at rest. Vzz is the tensor's principal value of largest size. A coupling is the size of eQVzz/h, for the isotope's tabulated quadrupole moment Q (Stone, IAEA, INDC(NDS)-0833, 2021). A site's number counts its element's sites in the structure's order.", "The remaining notes are on the crystal's structure and ground state.", "The gap in r²SCAN+rVV10 is typically 20 to 30% too narrow, by our tests."], "values": {"sites": {"Cs": {"Vzz_1e21_V_per_m2": 6.72, "asymmetry": 0.07, "isotope": "133Cs", "quadrupole_coupling_size_MHz": 0.558, "highest_NQR_line_MHz": 0.119}, "Y": {"Vzz_1e21_V_per_m2": 4.73, "asymmetry": 0.57}, "Mg": {"Vzz_1e21_V_per_m2": -1.54, "asymmetry": 0.36, "Vzz_axis": "along c", "isotope": "25Mg", "quadrupole_coupling_size_MHz": 7.43, "highest_NQR_line_MHz": 2.17}, "S1": {"Vzz_1e21_V_per_m2": 1.27, "asymmetry": 0.75, "isotope": "33S", "quadrupole_coupling_size_MHz": 2.13, "highest_NQR_line_MHz": 1.16}, "S2": {"Vzz_1e21_V_per_m2": 2.07, "asymmetry": 0.26, "isotope": "33S", "quadrupole_coupling_size_MHz": 3.47, "highest_NQR_line_MHz": 1.76}}}, "structure": {"cell": {"a": 4.087, "b": 15.264, "c": 10.752}, "sites": [["Cs", "4c", 0, 0.2635, 0.25], ["Y", "4a", 0, 0, 0], ["Mg", "4c", 0, 0.542, 0.25], ["S", "4c", 0, 0.9521, 0.25], ["S", "8f", 0, 0.3844, 0.5535]], "relaxed_in": "r²SCAN+rVV10", "starting_structure": "a calculated one from the Open Quantum Materials Database"}, "ground_state": {"method": "r²SCAN+rVV10", "program": "dft", "energy_above_hull_meV_per_atom": 40, "magnetic_order": "none"}, "run_times": {"this_property": ["r²SCAN+rVV10 single point with electric field gradients (12 atoms, 120 k-points): 22 s on 4 vCPUs (Intel Xeon)."]}}